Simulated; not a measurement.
{"formula": "Y6SnSi2Te3", "space_group": "C2/m", "property": "Bader charges", "method": {"name": "r²SCAN+rVV10, with Bader's analysis of the density", "program": "our DFT code", "known_error": "In our tests on over 100 crystals, our DFT code's and VASP's mean charges of an element differed by 0.01 e in the median, and by about 0.3 e at most, in perchlorates, where our DFT code's match a calculation with all the electrons."}, "notes": ["A Bader charge is not an oxidation state: in a salt it's usually smaller, and in an alloy it also counts how the atoms share the space.", "Our own script averages the atoms' charges, and gives any maximum of the density on a bond between two like atoms of a non-metal or metalloid to those atoms.", "Electrons between the atoms, as in an electride, count as an atom's unless the density has a maximum there.", "The values leave out spin–orbit coupling."], "values": {"mean_charges_e": {"Y": 1.72, "Sn": -1.88, "Si": -2.11, "Te": -1.39}, "mean_basin_volumes_Å3": {"Y": 16.8, "Sn": 40.7, "Si": 36.2, "Te": 41.2}}, "structure": {"cell": {"a": 18.833, "b": 4.255, "c": 8.687, "beta": 104.2}, "sites": [["Y", "4i", 0.166, 0, 0.1073], ["Y", "4i", 0.1746, 0, 0.5664], ["Y", "4i", 0.4907, 0, 0.7515], ["Sn", "2a", 0, 0, 0], ["Si", "4i", 0.3323, 0, 0.6642], ["Te", "2c", 0, 0, 0.5], ["Te", "4i", 0.3353, 0, 0.1674]], "relaxed_in": "r²SCAN+rVV10", "starting_structure": "a calculated one from the Alexandria database"}, "ground_state": {"method": "r²SCAN+rVV10", "program": "our DFT code", "energy_above_hull_meV_per_atom": 25, "magnetic_order": "none"}, "run_times": {"this_property": ["Our DFT code, r²SCAN+rVV10 single point with Bader charges (12 atoms, 288 k-points): 22 s on 16 vCPUs (AMD EPYC)."]}}